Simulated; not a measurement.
{"material": "PdSn on ZnTe(001)", "family": "metallic compounds on III–V and II–VI semiconductors", "design": {"semiconductor": "ZnTe", "face": "(001)", "contact": "PdSn"}, "name": "PdSn on ZnTe(001)", "semiconductor": "ZnTe", "semiconductor_face": "(001)", "contact": "PdSn", "contact_structure": "relaxed from COD 9008938", "contact_space_group": "Pnma", "spin": "none, so any magnetic order is left out", "terminating_element": null, "segregated_element": null, "method": "Periodic cells of alternating semiconductor and contact, each with two interfaces and its own orientation of the contact, which takes the strain. The learned potential PET-MAD chose each cell's endings and arrangement. Our DFT code then relaxed all but the semiconductor's middle in r²SCAN (PAW, 480 eV). A barrier joins r²SCAN's Fermi level to the bulk's HSE06 band edges through the electrostatic potential in that middle, with spin–orbit coupling in the valence edge. It and the interface energy are means of the cell's two interfaces. The interface energy is against the bulk semiconductor and the strained contact, whose strain energy is the learned potential's, at the chemical potentials given, which are in the middle of any range that is left free, and against the pure element for any added atoms. That with no reservoir has each cell at the potentials that favour it least, of those that the two crystals allow. A relaxation has settled once its forces are under 0.12 eV/Å and the next step promises under 0.03 eV, or once they are under 0.35 eV/Å and two steps have gained under 0.03 eV.", "check_against_measurements": {"summary": "This method failed its comparison with measurements on such contacts. Against 47 published barriers of cleanly laid contacts on III–V crystals, nearly all pure metals and two on an antimony-covered face, it was 0.30 eV off (root mean square), and 0.19 eV too low on average. The difference between two contacts on one crystal was 0.22 eV off, which is worse than the 0.17 eV of predicting none, though the difference between two semiconductors under one metal did beat that. These compounds, the ordered alloys and interface energies are unchecked. So these values are this method's, and aren't known to be a real contact's.", "properties": {}}, "notes": ["every interface is clean and at 0 K; the search lets the outer 3 to 4 Å of each crystal mix, which for a reactive metal can take up most or all of the contact, as that may be only 11 Å thick", "the search is short and can miss the lowest arrangement, and the barriers have no image lowering or band bending", "the k-mesh is shifted to leave out the zone's centre, so states at a band's very edge aren't sampled; a negative barrier means that the Fermi level lies in the band, and its size is rough", "VASP supplied the band edges' small steps from the k-mesh to the true extrema, and the spin–orbit shift", "the comparison with measurements above has no II–VI crystal; in a separate one, electron barriers on ZnS, ZnTe and CdTe were nearly 0.4 eV too low"], "caution": "Some of these results are doubtful; see the notes after them.", "electron_barrier_eV": 1.16, "hole_barrier_eV": 0.8, "hse06_band_gap_eV": 1.96, "interface_energy_J_per_m2": 0.89, "interface_energy_with_no_reservoir_J_per_m2": 1.13, "values_are": "means over the cells", "cells_without_a_result": 0, "barrier_standard_error_eV": 0.08, "barrier_standard_error_is": "from the 0.14 eV by which such a contact's cells usually scatter", "chemical_potentials_against_the_elements_eV": {"Zn": -0.57, "Te": -0.57, "Pd": -0.57, "Sn": -0.57}, "cells": [{"contact_face": "(010)", "contact_strains_percent": [-0.3, -5.3], "area_angstrom2": 37.4, "formula": "Pd16Sn16Te16Zn14", "electron_barrier_eV": 1.03, "hole_barrier_eV": 0.93, "interface_energy_J_per_m2": 0.89, "k_mesh": [4, 4, 1], "largest_force_eV_per_angstrom": 0.066, "relaxation_settled": true, "thickest_mixed_layer_angstrom": 0.0, "contact_atoms": 32, "contact_atoms_over_3.6_angstrom_from_the_semiconductors": 24, "structure_from_the_learned_potential": {"lattice_angstrom": [[4.324, 4.324, 0.0], [-4.324, 4.324, 0.0], [0.118, 0.109, 39.919]], "species": ["Sn", "Sn", "Pd", "Pd", "Pd", "Sn", "Sn", "Pd", "Te", "Te", "Zn", "Zn", "Te", "Te", "Zn", "Zn", "Te", "Te", "Zn", "Zn", "Te", "Te", "Zn", "Zn", "Te", "Te", "Zn", "Zn", "Te", "Te", "Zn", "Zn", "Te", "Te", "Zn", "Zn", "Te", "Te", "Pd", "Sn", "Sn", "Pd", "Pd", "Pd", "Sn", "Sn", "Sn", "Sn", "Pd", "Pd", "Sn", "Sn", "Pd", "Pd", "Sn", "Sn", "Pd", "Pd", "Sn", "Sn", "Pd", "Pd"], "cartesian_positions_angstrom": [[-2.139, 3.627, -14.045], [1.293, 4.626, -14.014], [-2.02, 6.322, -14.065], [-0.391, 0.439, -14.021], [-0.509, 4.563, -12.118], [-0.362, 7.229, -12.094], [0.617, 2.025, -11.974], [2.206, 6.313, -11.879], [-2.246, 4.273, -9.992], [2.193, 4.308, -9.973], [-0.04, 4.333, -8.468], [4.265, 4.333, -8.341], [0.001, 2.194, -6.891], [0.002, 6.464, -6.893], [2.162, 6.486, -5.35], [2.162, 2.162, -5.35], [-2.162, 4.324, -3.822], [2.162, 4.324, -3.822], [4.324, 4.324, -2.293], [0.0, 4.324, -2.293], [0.0, 2.162, -0.764], [0.0, 6.486, -0.764], [2.162, 6.486, 0.764], [2.162, 2.162, 0.764], [-2.162, 4.324, 2.293], [2.162, 4.324, 2.293], [4.324, 4.324, 3.822], [0.0, 4.324, 3.822], [0.0, 2.162, 5.35], [0.0, 6.486, 5.35], [2.161, 6.482, 6.868], [2.162, 2.158, 6.869], [2.18, 4.321, 8.413], [-2.197, 4.318, 8.41], [-0.012, 4.383, 9.863], [-0.013, 0.042, 9.996], [0.007, 6.451, 11.494], [0.051, 2.249, 11.512], [-1.988, 6.448, 13.406], [-2.022, 3.716, 13.508], [1.422, 4.694, 13.619], [-0.237, 0.508, 13.64], [-0.433, 4.716, 15.547], [2.328, 6.347, 15.594], [-0.304, 7.357, 15.54], [0.699, 2.14, 15.571], [1.358, 4.698, 17.624], [-2.055, 3.782, 17.641], [-1.885, 6.444, 17.651], [-0.299, 0.513, 17.628], [0.659, 2.152, 19.692], [-0.253, 7.408, 19.697], [-0.401, 4.736, 19.686], [2.321, 6.334, 19.7], [1.358, 4.692, 21.749], [-2.035, 3.78, 21.754], [-1.893, 6.443, 21.746], [-0.295, 0.516, 21.761], [0.662, 2.169, 23.806], [-0.256, 7.405, 23.823], [-0.395, 4.737, 23.819], [2.322, 6.323, 23.796]]}, "structure_relaxed_in_r2scan": {"lattice_angstrom": [[4.324, 4.324, 0.0], [-4.324, 4.324, 0.0], [0.094, 0.117, 39.789]], "species": ["Sn", "Sn", "Pd", "Pd", "Pd", "Sn", "Sn", "Pd", "Te", "Te", "Zn", "Zn", "Te", "Te", "Zn", "Zn", "Te", "Te", "Zn", "Zn", "Te", "Te", "Zn", "Zn", "Te", "Te", "Zn", "Zn", "Te", "Te", "Zn", "Zn", "Te", "Te", "Zn", "Zn", "Te", "Te", "Pd", "Sn", "Sn", "Pd", "Pd", "Pd", "Sn", "Sn", "Sn", "Sn", "Pd", "Pd", "Sn", "Sn", "Pd", "Pd", "Sn", "Sn", "Pd", "Pd", "Sn", "Sn", "Pd", "Pd"], "cartesian_positions_angstrom": [[-2.122, 3.649, -14.015], [1.344, 4.638, -13.99], [-2.02, 6.328, -14.085], [-0.345, 0.407, -14.036], [-0.457, 4.529, -12.091], [-0.412, 7.192, -12.103], [0.594, 1.981, -11.997], [2.181, 6.361, -11.809], [-2.263, 4.274, -10.009], [2.179, 4.314, -9.971], [-0.048, 4.342, -8.469], [4.248, 4.331, -8.345], [0.0, 2.196, -6.887], [-0.003, 6.468, -6.882], [2.162, 6.486, -5.35], [2.162, 2.162, -5.35], [-2.162, 4.324, -3.822], [2.162, 4.324, -3.822], [4.324, 4.324, -2.293], [0.0, 4.324, -2.293], [0.0, 2.162, -0.764], [0.0, 6.486, -0.764], [2.162, 6.486, 0.764], [2.162, 2.162, 0.764], [-2.162, 4.324, 2.293], [2.162, 4.324, 2.293], [4.324, 4.324, 3.822], [0.0, 4.324, 3.822], [0.0, 2.162, 5.35], [0.0, 6.486, 5.35], [2.161, 6.485, 6.881], [2.162, 2.158, 6.886], [2.178, 4.326, 8.418], [-2.197, 4.322, 8.425], [-0.008, 4.402, 9.888], [-0.02, 0.051, 10.011], [0.006, 6.472, 11.521], [0.05, 2.266, 11.56], [-2.039, 6.478, 13.366], [-1.979, 3.742, 13.562], [1.455, 4.748, 13.667], [-0.203, 0.466, 13.654], [-0.404, 4.681, 15.606], [2.317, 6.357, 15.654], [-0.318, 7.319, 15.56], [0.675, 2.132, 15.582], [1.384, 4.687, 17.667], [-2.056, 3.795, 17.697], [-1.899, 6.444, 17.642], [-0.28, 0.499, 17.607], [0.63, 2.153, 19.648], [-0.24, 7.373, 19.634], [-0.379, 4.71, 19.696], [2.298, 6.332, 19.713], [1.388, 4.676, 21.74], [-2.04, 3.809, 21.725], [-1.893, 6.463, 21.663], [-0.274, 0.493, 21.68], [0.639, 2.176, 23.67], [-0.248, 7.378, 23.704], [-0.387, 4.722, 23.764], [2.317, 6.337, 23.728]]}}, {"contact_face": "(100)", "contact_strains_percent": [3.8, -5.3], "area_angstrom2": 74.8, "formula": "Pd27Sn24Te36Zn32", "electron_barrier_eV": 1.23, "hole_barrier_eV": 0.73, "interface_energy_J_per_m2": 0.87, "rough_electron_barriers_at_the_semiconductors_upper_and_lower_faces_from_the_field_in_its_middle_eV": [1.17, 1.28], "k_mesh": [4, 2, 1], "largest_force_eV_per_angstrom": 0.067, "relaxation_settled": true, "thickest_mixed_layer_angstrom": 0.0, "contact_atoms": 51, "contact_atoms_over_3.6_angstrom_from_the_semiconductors": 37, "structure_from_the_learned_potential": {"lattice_angstrom": [[4.324, 4.324, 0.0], [-8.647, 8.647, 0.0], [4.064, -3.801, 40.017]], "species": ["Pd", "Pd", "Pd", "Pd", "Pd", "Pd", "Sn", "Sn", "Sn", "Sn", "Sn", "Sn", "Pd", "Pd", "Pd", "Pd", "Te", "Te", "Te", "Te", "Zn", "Zn", "Zn", "Zn", "Te", "Te", "Te", "Te", "Zn", "Zn", "Zn", "Zn", "Te", "Te", "Te", "Te", "Zn", "Zn", "Zn", "Zn", "Te", "Te", "Te", "Te", "Zn", "Zn", "Zn", "Zn", "Te", "Te", "Te", "Te", "Zn", "Zn", "Zn", "Zn", "Te", "Te", "Te", "Te", "Zn", "Zn", "Zn", "Zn", "Te", "Te", "Te", "Te", "Zn", "Zn", "Zn", "Zn", "Te", "Te", "Te", "Te", "Zn", "Zn", "Zn", "Zn", "Te", "Te", "Te", "Te", "Pd", "Pd", "Pd", "Pd", "Pd", "Sn", "Sn", "Sn", "Sn", "Sn", "Sn", "Pd", "Pd", "Pd", "Pd", "Pd", "Pd", "Sn", "Sn", "Sn", "Sn", "Sn", "Sn", "Pd", "Pd", "Pd", "Pd", "Pd", "Pd", "Sn", "Sn", "Sn", "Sn", "Sn", "Sn"], "cartesian_positions_angstrom": [[-5.693, 10.171, -17.887], [-2.612, 7.307, -17.875], [0.241, 4.472, -17.614], [-2.395, 10.321, -17.722], [0.395, 7.51, -17.54], [3.277, 4.585, -17.514], [-5.016, 7.817, -16.628], [-2.093, 5.112, -16.42], [0.742, 2.092, -16.323], [-4.226, 11.101, -15.943], [1.649, 5.864, -15.624], [-1.675, 8.575, -15.704], [-0.188, 4.176, -14.721], [-3.57, 3.968, -14.619], [3.975, 4.638, -14.617], [-4.043, 8.854, -14.421], [-4.206, 6.393, -13.225], [-0.056, 6.319, -12.948], [-4.346, 11.087, -12.887], [-0.074, 2.261, -12.84], [-6.322, 6.491, -11.603], [-2.255, 6.476, -11.47], [2.066, 6.456, -11.38], [2.115, 2.176, -11.389], [-2.159, 8.677, -10.011], [-6.433, 8.613, -9.97], [-2.198, 4.332, -9.911], [2.162, 4.315, -9.849], [-4.289, 8.66, -8.424], [-0.038, 8.659, -8.408], [-8.596, 8.632, -8.405], [-0.033, 4.326, -8.374], [0.004, 2.15, -6.875], [-0.012, 6.499, -6.873], [-4.325, 6.499, -6.884], [-4.313, 10.803, -6.876], [-2.162, 10.809, -5.35], [2.162, 2.162, -5.35], [2.162, 6.486, -5.35], [-2.162, 6.486, -5.35], [-6.486, 8.647, -3.822], [2.162, 4.324, -3.822], [-2.162, 4.324, -3.822], [-2.162, 8.647, -3.822], [0.0, 8.647, -2.293], [-4.324, 8.647, -2.293], [4.324, 4.324, -2.293], [0.0, 4.324, -2.293], [-4.324, 6.486, -0.764], [-4.324, 10.809, -0.764], [0.0, 2.162, -0.764], [0.0, 6.486, -0.764], [2.162, 6.486, 0.764], [-2.162, 6.486, 0.764], [-2.162, 10.809, 0.764], [2.162, 2.162, 0.764], [-2.162, 4.324, 2.293], [-2.162, 8.647, 2.293], [-6.486, 8.647, 2.293], [2.162, 4.324, 2.293], [4.324, 4.324, 3.822], [0.0, 4.324, 3.822], [0.0, 8.647, 3.822], [-4.324, 8.647, 3.822], [0.0, 2.162, 5.35], [0.0, 6.486, 5.35], [-4.324, 6.486, 5.35], [-4.324, 10.809, 5.35], [-2.164, 10.831, 6.891], [2.163, 2.112, 6.86], [2.164, 6.509, 6.875], [-2.163, 6.501, 6.855], [2.135, 4.287, 8.346], [-2.213, 8.644, 8.41], [-2.164, 4.364, 8.402], [-6.442, 8.648, 8.469], [-4.37, 4.409, 9.861], [-4.377, 12.799, 9.854], [0.031, 4.397, 9.921], [-4.304, 8.476, 10.083], [-0.336, 2.104, 11.239], [0.064, 6.59, 11.419], [-3.717, 10.822, 11.458], [-4.286, 6.347, 11.676], [-4.893, 8.817, 12.961], [-1.981, 5.897, 13.061], [-2.174, 2.671, 13.214], [-7.954, 8.65, 13.252], [0.85, 2.937, 13.362], [-5.389, 11.12, 14.159], [-2.488, 8.275, 14.131], [0.318, 5.308, 14.306], [-3.272, 4.563, 14.893], [-6.131, 7.501, 14.879], [-0.465, 1.635, 15.129], [-4.294, 9.299, 15.983], [-1.482, 6.455, 16.057], [1.422, 3.506, 16.154], [-1.268, 9.494, 16.132], [1.553, 6.613, 16.301], [-4.131, 12.276, 16.249], [-0.95, 4.109, 17.342], [-3.832, 6.967, 17.262], [-6.629, 9.77, 17.289], [2.732, 4.769, 18.107], [-0.256, 7.719, 18.074], [-3.094, 10.482, 18.056], [0.921, 2.935, 19.109], [-2.066, 5.917, 19.153], [-4.914, 8.7, 19.197], [-2.204, 2.793, 19.318], [-5.088, 5.742, 19.301], [-7.876, 8.514, 19.314], [0.273, 5.278, 20.363], [-2.59, 8.288, 20.44], [-5.35, 11.05, 20.426], [-0.315, 1.669, 21.121], [-3.353, 4.568, 21.115], [-6.128, 7.501, 21.293]]}, "structure_relaxed_in_r2scan": {"lattice_angstrom": [[4.324, 4.324, 0.0], [-8.647, 8.647, 0.0], [4.084, -3.816, 39.917]], "species": ["Pd", "Pd", "Pd", "Pd", "Pd", "Pd", "Sn", "Sn", "Sn", "Sn", "Sn", "Sn", "Pd", "Pd", "Pd", "Pd", "Te", "Te", "Te", "Te", "Zn", "Zn", "Zn", "Zn", "Te", "Te", "Te", "Te", "Zn", "Zn", "Zn", "Zn", "Te", "Te", "Te", "Te", "Zn", "Zn", "Zn", "Zn", "Te", "Te", "Te", "Te", "Zn", "Zn", "Zn", "Zn", "Te", "Te", "Te", "Te", "Zn", "Zn", "Zn", "Zn", "Te", "Te", "Te", "Te", "Zn", "Zn", "Zn", "Zn", "Te", "Te", "Te", "Te", "Zn", "Zn", "Zn", "Zn", "Te", "Te", "Te", "Te", "Zn", "Zn", "Zn", "Zn", "Te", "Te", "Te", "Te", "Pd", "Pd", "Pd", "Pd", "Pd", "Sn", "Sn", "Sn", "Sn", "Sn", "Sn", "Pd", "Pd", "Pd", "Pd", "Pd", "Pd", "Sn", "Sn", "Sn", "Sn", "Sn", "Sn", "Pd", "Pd", "Pd", "Pd", "Pd", "Pd", "Sn", "Sn", "Sn", "Sn", "Sn", "Sn"], "cartesian_positions_angstrom": [[-5.679, 10.18, -17.794], [-2.63, 7.303, -17.843], [0.267, 4.479, -17.602], [-2.434, 10.348, -17.676], [0.376, 7.534, -17.521], [3.287, 4.599, -17.483], [-5.04, 7.785, -16.616], [-2.085, 5.09, -16.426], [0.744, 2.097, -16.326], [-4.223, 11.117, -15.875], [1.624, 5.897, -15.643], [-1.698, 8.574, -15.7], [-0.157, 4.147, -14.745], [-3.616, 3.993, -14.625], [3.925, 4.675, -14.616], [-4.099, 8.812, -14.401], [-4.213, 6.367, -13.223], [-0.05, 6.326, -12.964], [-4.31, 11.046, -12.908], [-0.057, 2.267, -12.832], [-6.297, 6.482, -11.59], [-2.247, 6.481, -11.48], [2.062, 6.462, -11.404], [2.124, 2.153, -11.41], [-2.158, 8.67, -9.998], [-6.425, 8.605, -9.962], [-2.198, 4.333, -9.915], [2.172, 4.311, -9.873], [-4.288, 8.657, -8.418], [-0.03, 8.658, -8.408], [-8.599, 8.631, -8.414], [-0.025, 4.323, -8.393], [0.005, 2.15, -6.881], [-0.008, 6.494, -6.877], [-4.324, 6.496, -6.879], [-4.314, 10.803, -6.876], [-2.162, 10.809, -5.35], [2.162, 2.162, -5.35], [2.162, 6.486, -5.35], [-2.162, 6.486, -5.35], [-6.486, 8.647, -3.822], [2.162, 4.324, -3.822], [-2.162, 4.324, -3.822], [-2.162, 8.647, -3.822], [0.0, 8.647, -2.293], [-4.324, 8.647, -2.293], [4.324, 4.324, -2.293], [0.0, 4.324, -2.293], [-4.324, 6.486, -0.764], [-4.324, 10.809, -0.764], [0.0, 2.162, -0.764], [0.0, 6.486, -0.764], [2.162, 6.486, 0.764], [-2.162, 6.486, 0.764], [-2.162, 10.809, 0.764], [2.162, 2.162, 0.764], [-2.162, 4.324, 2.293], [-2.162, 8.647, 2.293], [-6.486, 8.647, 2.293], [2.162, 4.324, 2.293], [4.324, 4.324, 3.822], [0.0, 4.324, 3.822], [0.0, 8.647, 3.822], [-4.324, 8.647, 3.822], [0.0, 2.162, 5.35], [0.0, 6.486, 5.35], [-4.324, 6.486, 5.35], [-4.324, 10.809, 5.35], [-2.164, 10.824, 6.904], [2.162, 2.106, 6.869], [2.165, 6.511, 6.887], [-2.164, 6.513, 6.869], [2.122, 4.285, 8.354], [-2.225, 8.652, 8.44], [-2.161, 4.371, 8.404], [-6.443, 8.641, 8.478], [-4.358, 4.399, 9.871], [-4.392, 12.795, 9.853], [0.023, 4.408, 9.953], [-4.32, 8.465, 10.134], [-0.308, 2.098, 11.246], [0.087, 6.593, 11.453], [-3.731, 10.851, 11.481], [-4.292, 6.325, 11.716], [-4.835, 8.782, 12.97], [-1.985, 5.946, 13.08], [-2.148, 2.626, 13.232], [-7.972, 8.646, 13.286], [0.842, 2.917, 13.368], [-5.387, 11.098, 14.161], [-2.447, 8.306, 14.143], [0.302, 5.298, 14.312], [-3.264, 4.57, 14.902], [-6.111, 7.49, 14.896], [-0.451, 1.643, 15.175], [-4.304, 9.304, 15.975], [-1.485, 6.446, 16.054], [1.433, 3.486, 16.127], [-1.258, 9.493, 16.151], [1.551, 6.591, 16.26], [-4.132, 12.266, 16.233], [-0.956, 4.088, 17.312], [-3.827, 6.972, 17.274], [-6.646, 9.747, 17.296], [2.716, 4.752, 18.099], [-0.24, 7.708, 18.064], [-3.102, 10.481, 18.07], [0.896, 2.938, 19.064], [-2.055, 5.908, 19.112], [-4.911, 8.699, 19.172], [-2.192, 2.79, 19.265], [-5.068, 5.743, 19.299], [-7.885, 8.525, 19.309], [0.29, 5.298, 20.297], [-2.566, 8.259, 20.383], [-5.361, 11.054, 20.363], [-0.336, 1.687, 21.062], [-3.315, 4.584, 21.057], [-6.109, 7.515, 21.237]]}}, {"contact_face": "(001)", "contact_strains_percent": [3.8, -0.3], "area_angstrom2": 74.8, "formula": "Pd24Sn24Te32Zn31", "electron_barrier_eV": 1.21, "hole_barrier_eV": 0.75, "interface_energy_J_per_m2": 0.91, "rough_electron_barriers_at_the_semiconductors_upper_and_lower_faces_from_the_field_in_its_middle_eV": [1.36, 1.06], "k_mesh": [4, 2, 1], "largest_force_eV_per_angstrom": 0.039, "relaxation_settled": true, "thickest_mixed_layer_angstrom": 0.0, "contact_atoms": 48, "contact_atoms_over_3.6_angstrom_from_the_semiconductors": 30, "structure_from_the_learned_potential": {"lattice_angstrom": [[4.324, 4.324, 0.0], [-8.647, 8.647, 0.0], [1.942, -2.416, 37.413]], "species": ["Sn", "Sn", "Sn", "Sn", "Sn", "Sn", "Pd", "Pd", "Pd", "Pd", "Pd", "Pd", "Sn", "Sn", "Sn", "Zn", "Zn", "Te", "Te", "Te", "Te", "Zn", "Zn", "Zn", "Zn", "Te", "Te", "Te", "Te", "Zn", "Zn", "Zn", "Zn", "Te", "Te", "Te", "Te", "Zn", "Zn", "Zn", "Zn", "Te", "Te", "Te", "Te", "Zn", "Zn", "Zn", "Zn", "Te", "Te", "Te", "Te", "Zn", "Zn", "Zn", "Zn", "Te", "Te", "Te", "Te", "Zn", "Zn", "Zn", "Zn", "Te", "Te", "Te", "Te", "Zn", "Zn", "Zn", "Zn", "Te", "Te", "Te", "Te", "Zn", "Sn", "Sn", "Sn", "Pd", "Pd", "Pd", "Pd", "Pd", "Pd", "Sn", "Sn", "Sn", "Sn", "Sn", "Sn", "Pd", "Pd", "Pd", "Pd", "Pd", "Pd", "Sn", "Sn", "Sn", "Sn", "Sn", "Sn", "Pd", "Pd", "Pd", "Pd", "Pd", "Pd"], "cartesian_positions_angstrom": [[-3.54, 7.779, -15.62], [-6.495, 10.573, -15.528], [-0.714, 4.858, -15.415], [-6.691, 7.539, -14.325], [-3.747, 4.591, -14.152], [-0.949, 1.699, -14.119], [-2.113, 9.176, -13.81], [-5.081, 11.98, -13.815], [0.629, 6.246, -13.5], [-4.328, 7.029, -13.132], [-7.178, 9.769, -12.946], [-1.428, 4.031, -12.832], [-4.462, 9.697, -12.596], [1.264, 3.774, -12.507], [-1.77, 6.821, -12.301], [-6.11, 6.246, -11.462], [1.816, 6.598, -11.256], [-6.566, 8.615, -10.209], [-2.133, 4.514, -9.949], [-2.083, 8.547, -9.821], [2.147, 4.434, -9.803], [-4.435, 8.643, -8.522], [-8.533, 8.621, -8.426], [-0.036, 4.327, -8.354], [-4.265, 4.336, -8.326], [0.004, 2.139, -6.89], [0.01, 6.489, -6.845], [-4.333, 6.529, -6.889], [-4.329, 10.779, -6.924], [-2.162, 10.809, -5.35], [2.162, 2.162, -5.35], [2.162, 6.486, -5.35], [-2.162, 6.486, -5.35], [-6.486, 8.647, -3.822], [2.162, 4.324, -3.822], [-2.162, 4.324, -3.822], [-2.162, 8.647, -3.822], [0.0, 8.647, -2.293], [-4.324, 8.647, -2.293], [4.324, 4.324, -2.293], [0.0, 4.324, -2.293], [-4.324, 6.486, -0.764], [-4.324, 10.809, -0.764], [0.0, 2.162, -0.764], [0.0, 6.486, -0.764], [2.162, 6.486, 0.764], [-2.162, 6.486, 0.764], [-2.162, 10.809, 0.764], [2.162, 2.162, 0.764], [-2.162, 4.324, 2.293], [-2.162, 8.647, 2.293], [-6.486, 8.647, 2.293], [2.162, 4.324, 2.293], [4.324, 4.324, 3.822], [0.0, 4.324, 3.822], [0.0, 8.647, 3.822], [-4.324, 8.647, 3.822], [0.0, 2.162, 5.35], [0.0, 6.486, 5.35], [-4.324, 6.486, 5.35], [-4.324, 10.809, 5.35], [-2.176, 10.816, 6.865], [2.172, 2.176, 6.888], [2.159, 6.494, 6.877], [-2.157, 6.446, 6.87], [-2.163, 8.635, 8.34], [-6.484, 8.652, 8.418], [-2.157, 4.302, 8.43], [2.189, 4.343, 8.439], [-4.288, 8.483, 9.895], [-4.357, 4.327, 9.934], [0.039, 4.354, 9.96], [0.021, 0.137, 9.98], [-4.219, 10.74, 11.249], [-0.504, 6.514, 11.327], [-4.324, 6.398, 11.562], [0.044, 2.281, 11.655], [-6.233, 10.443, 12.845], [-2.318, 10.489, 13.549], [0.542, 7.376, 13.783], [3.389, 4.542, 14.013], [-3.903, 5.748, 14.237], [-1.114, 2.956, 14.312], [-6.924, 8.667, 14.521], [-1.818, 8.147, 14.945], [-4.761, 10.79, 15.142], [1.074, 5.127, 15.18], [-1.605, 5.381, 15.479], [-4.463, 8.108, 15.491], [1.187, 2.425, 15.657], [-4.734, 5.102, 16.782], [-1.845, 2.254, 16.874], [-7.694, 7.904, 16.982], [2.591, 3.819, 17.466], [-0.278, 6.696, 17.407], [-3.181, 9.528, 17.415], [0.456, 1.634, 18.239], [-2.434, 4.548, 18.155], [-5.316, 7.403, 18.154], [0.28, 4.385, 18.766], [-2.58, 7.254, 18.706], [-5.476, 10.124, 18.784], [3.399, 4.58, 20.055], [0.53, 7.461, 19.999], [-2.395, 10.381, 20.005], [-1.075, 2.988, 20.618], [-3.962, 5.862, 20.518], [-6.875, 8.775, 20.65], [1.13, 5.16, 21.382], [-1.817, 8.057, 21.292], [-4.703, 10.937, 21.389]]}, "structure_relaxed_in_r2scan": {"lattice_angstrom": [[4.324, 4.324, 0.0], [-8.647, 8.647, 0.0], [1.994, -2.429, 37.234]], "species": ["Sn", "Sn", "Sn", "Sn", "Sn", "Sn", "Pd", "Pd", "Pd", "Pd", "Pd", "Pd", "Sn", "Sn", "Sn", "Zn", "Zn", "Te", "Te", "Te", "Te", "Zn", "Zn", "Zn", "Zn", "Te", "Te", "Te", "Te", "Zn", "Zn", "Zn", "Zn", "Te", "Te", "Te", "Te", "Zn", "Zn", "Zn", "Zn", "Te", "Te", "Te", "Te", "Zn", "Zn", "Zn", "Zn", "Te", "Te", "Te", "Te", "Zn", "Zn", "Zn", "Zn", "Te", "Te", "Te", "Te", "Zn", "Zn", "Zn", "Zn", "Te", "Te", "Te", "Te", "Zn", "Zn", "Zn", "Zn", "Te", "Te", "Te", "Te", "Zn", "Sn", "Sn", "Sn", "Pd", "Pd", "Pd", "Pd", "Pd", "Pd", "Sn", "Sn", "Sn", "Sn", "Sn", "Sn", "Pd", "Pd", "Pd", "Pd", "Pd", "Pd", "Sn", "Sn", "Sn", "Sn", "Sn", "Sn", "Pd", "Pd", "Pd", "Pd", "Pd", "Pd"], "cartesian_positions_angstrom": [[-3.647, 7.814, -15.564], [-6.55, 10.618, -15.497], [-0.784, 4.894, -15.382], [-6.728, 7.594, -14.246], [-3.812, 4.669, -14.069], [-0.993, 1.811, -14.071], [-2.173, 9.202, -13.764], [-5.111, 12.094, -13.862], [0.591, 6.31, -13.468], [-4.396, 7.1, -13.04], [-7.254, 9.834, -12.916], [-1.476, 4.148, -12.742], [-4.544, 9.867, -12.551], [1.24, 3.836, -12.572], [-1.792, 6.9, -12.362], [-6.339, 6.212, -11.466], [1.758, 6.649, -11.23], [-6.519, 8.578, -10.208], [-2.103, 4.514, -9.898], [-2.043, 8.476, -9.829], [2.173, 4.434, -9.862], [-4.406, 8.594, -8.54], [-8.504, 8.598, -8.44], [0.01, 4.286, -8.368], [-4.236, 4.286, -8.322], [0.018, 2.108, -6.889], [0.019, 6.449, -6.832], [-4.331, 6.497, -6.888], [-4.322, 10.75, -6.94], [-2.162, 10.809, -5.35], [2.162, 2.162, -5.35], [2.162, 6.486, -5.35], [-2.162, 6.486, -5.35], [-6.486, 8.647, -3.822], [2.162, 4.324, -3.822], [-2.162, 4.324, -3.822], [-2.162, 8.647, -3.822], [0.0, 8.647, -2.293], [-4.324, 8.647, -2.293], [4.324, 4.324, -2.293], [0.0, 4.324, -2.293], [-4.324, 6.486, -0.764], [-4.324, 10.809, -0.764], [0.0, 2.162, -0.764], [0.0, 6.486, -0.764], [2.162, 6.486, 0.764], [-2.162, 6.486, 0.764], [-2.162, 10.809, 0.764], [2.162, 2.162, 0.764], [-2.162, 4.324, 2.293], [-2.162, 8.647, 2.293], [-6.486, 8.647, 2.293], [2.162, 4.324, 2.293], [4.324, 4.324, 3.822], [0.0, 4.324, 3.822], [0.0, 8.647, 3.822], [-4.324, 8.647, 3.822], [0.0, 2.162, 5.35], [0.0, 6.486, 5.35], [-4.324, 6.486, 5.35], [-4.324, 10.809, 5.35], [-2.175, 10.791, 6.876], [2.174, 2.166, 6.897], [2.162, 6.482, 6.899], [-2.152, 6.411, 6.884], [-2.118, 8.598, 8.338], [-6.458, 8.634, 8.407], [-2.132, 4.28, 8.466], [2.22, 4.323, 8.464], [-4.252, 8.423, 9.87], [-4.34, 4.291, 9.986], [0.08, 4.323, 10.007], [0.076, 0.097, 10.003], [-4.154, 10.669, 11.232], [-0.498, 6.475, 11.408], [-4.299, 6.393, 11.556], [0.104, 2.209, 11.678], [-6.172, 10.667, 12.87], [-2.354, 10.495, 13.551], [0.511, 7.395, 13.87], [3.206, 4.56, 13.999], [-4.024, 5.773, 14.275], [-1.143, 2.95, 14.353], [-6.983, 8.709, 14.449], [-1.874, 8.165, 14.953], [-4.732, 10.82, 15.095], [0.964, 5.156, 15.262], [-1.71, 5.377, 15.506], [-4.533, 8.156, 15.489], [1.173, 2.43, 15.632], [-4.788, 5.112, 16.832], [-1.884, 2.264, 16.907], [-7.718, 7.977, 16.95], [2.584, 3.826, 17.428], [-0.34, 6.737, 17.374], [-3.221, 9.575, 17.393], [0.42, 1.69, 18.208], [-2.449, 4.595, 18.123], [-5.351, 7.444, 18.094], [0.267, 4.421, 18.735], [-2.622, 7.303, 18.677], [-5.515, 10.162, 18.76], [3.361, 4.608, 19.963], [0.496, 7.483, 19.932], [-2.44, 10.389, 19.938], [-1.119, 3.01, 20.567], [-4.019, 5.892, 20.424], [-6.915, 8.773, 20.583], [1.11, 5.189, 21.298], [-1.82, 8.065, 21.205], [-4.738, 10.994, 21.325]]}}], "notes_on_the_results": {"notes": ["in cells 1 and 2 the two interfaces together are rich in the semiconductor's anions, as the search could choose among a face's endings and add atoms; a real contact with fewer to draw on could have another barrier", "the search could add or remove atoms at the chemical potentials given, as if from a reservoir, and the interface energy includes what that gained; had the two crystals been their only source, with pure elements left over, the same cells would give 1.13 J/m², or less if those elements reacted in turn", "the calculated gap is 0.2 to 0.4 eV narrower than the measured one"]}, "run_times": ["structure search with the learned potential PET-MAD, 3 runs (62 to 119 atoms): 436 to 674 s each on 16 vCPUs (AMD EPYC).", "r²SCAN relaxation in our DFT code, 3 runs (62 to 119 atoms): 65 to 221 s each on 16 vCPUs (AMD EPYC).", "r²SCAN single point in our DFT code (62 atoms): 201 s on 16 vCPUs (AMD EPYC).", "r²SCAN single point in our DFT code, 2 runs (111 to 119 atoms): 121 to 126 s each on 16 vCPUs (AMD EPYC)."]}